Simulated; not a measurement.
{"formula": "SnSbBS4", "space_group": "P2_1", "property": "band gap under pressure", "method": {"name": "r²SCAN+rVV10, from cells of slightly less and more volume with the shape and atoms relaxed, at 0 K", "program": "dft", "known_error": "In our tests of r²SCAN on nine mostly stiff crystals without moments, the gap's dE/d ln V was on average 1.0 eV from the measured one and its dE/dP 7 meV per GPa, though a soft crystal's error per GPa can be many times that."}, "notes": ["Its molecules, chains or layers are only weakly bound to one another, so the modulus, and any slope per GPa, is rough.", "The slopes leave out spin–orbit coupling, which can change them.", "The remaining notes are on the crystal's structure and ground state.", "The gap in r²SCAN+rVV10 is typically 20 to 30% too narrow, by our tests."], "structure": {"cell": {"a": 5.976, "b": 6.22, "c": 9.264, "beta": 108.03}, "sites": [["Sn", "2a", 0.2311, 0, 0.4376], ["Sb", "2a", 0.1975, 0.9277, 0.8389], ["B", "2a", 0.3386, 0.4254, 0.8007], ["S", "2a", 0.0586, 0.4209, 0.8367], ["S", "2a", 0.0884, 0.411, 0.4205], ["S", "2a", 0.4872, 0.1786, 0.7814], ["S", "2a", 0.4945, 0.6712, 0.7931]], "relaxed_in": "r²SCAN+rVV10", "starting_structure": "a guess, made by putting other elements into another crystal's structure, and relaxing or resizing it with learned potentials"}, "values": {"gap_slope_with_pressure_meV_per_GPa": -176, "gap_slope_with_log_volume_eV": 3.35, "least_direct_gap_slope_with_log_volume_eV": 3.02, "hydrostatic_bulk_modulus_GPa": 19.0}, "ground_state": {"method": "r²SCAN+rVV10", "program": "dft", "energy_above_hull_meV_per_atom": 0, "band_gap_eV": 1.8, "band_gap_with_spin_orbit_eV": 1.77, "magnetic_order": "none"}, "notes_on_the_results": {"notes": ["With 2% less and more volume (steps of 0.02 in ln V), and the shape and atoms relaxed, the pressure changes by +0.41 and −0.35 GPa, which is a bulk modulus of 19.0 GPa. Each 1% of volume changes a by 0.43%, b by 0.16% and c by 0.40%, and the angles too.", "The r²SCAN+rVV10 gap changes by −68 meV when squeezed and by +65 meV when stretched, so dE/d ln V is 3.35 eV and dE/dP is −175.7 meV per GPa.", "The least direct gap changes by −61 meV when squeezed and by +59 meV when stretched, so its dE/d ln V is 3.02 eV and its dE/dP is −158.4 meV per GPa."]}, "run_times": {"this_property": ["r²SCAN+rVV10 relaxation in a fixed cell, 9 runs (14 atoms, 120 k-points): from 14 s (1 step) to 73 s (7 steps) on 16 vCPUs (AMD EPYC), summing to 5.8 min.", "r²SCAN+rVV10 single point with band energies, 3 runs (14 atoms, 30 k-points): from 11 s to 12 s (both of those: bands at 54 k-points) on 16 vCPUs (AMD EPYC), summing to 34 s.", "Together these used 1.7 vCPU-hours."]}}